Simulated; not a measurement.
{"formula": "Pd8Al2Sn", "space_group": "Immm", "property": "Bader charges", "method": {"name": "r²SCAN, with Bader's analysis of the density", "program": "our DFT code", "known_error": "In our tests on over 100 crystals, our DFT code's and VASP's mean charges of an element differed by 0.01 e in the median, and by about 0.3 e at most, in perchlorates, where our DFT code's match a calculation with all the electrons."}, "notes": ["Sites are numbered by element in the order of the structure's list, and are given only where an element's atoms differ by 0.05 e or more.", "A Bader charge is not an oxidation state: in a salt it's usually smaller, and in an alloy it also counts how the atoms share the space.", "Our own script averages the atoms' charges, and gives any maximum of the density on a bond between two like atoms of a non-metal or metalloid to those atoms.", "Electrons between the atoms, as in an electride, count as an atom's unless the density has a maximum there.", "The values leave out spin–orbit coupling."], "structure": {"cell": {"a": 4.077, "b": 6.897, "c": 12.068}, "sites": [["Pd", "4g", 0, 0.3057, 0], ["Pd", "4i", 0, 0, 0.1512], ["Pd", "8l", 0, 0.2202, 0.3373], ["Al", "4j", 0.5, 0, 0.3117], ["Sn", "2b", 0, 0.5, 0.5]], "relaxed_in": "r²SCAN", "starting_structure": "a calculated one from the Alexandria database"}, "values": {"mean_charges_e": {"Pd": -0.58, "Al": 1.87, "Sn": 0.87}, "charges_of_unlike_sites_e": {"Pd1": -0.47, "Pd2": -0.36, "Pd3": -0.74}, "mean_basin_volumes_Å3": {"Pd": 17.7, "Al": 6.4, "Sn": 15.2}}, "ground_state": {"method": "r²SCAN", "program": "our DFT code", "energy_above_hull_meV_per_atom": 45, "magnetic_order": "none"}, "run_times": {"this_property": ["Our DFT code, r²SCAN single point with Bader charges (11 atoms, 480 k-points): 61 s on 4 vCPUs (Intel Xeon)."]}}